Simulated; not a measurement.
{"formula": "BaCaCu", "space_group": "Cmcm", "property": "magnetic moments under pressure", "method": {"name": "r²SCAN, from cells of slightly less and more volume with the shape and atoms relaxed, at 0 K", "program": "dft", "known_error": "In our tests of r²SCAN on three strongly magnetic metals, the net moment's fall with pressure was within 12% of the measured one in two of them, but three times too small in YFe₂, and in 29 crystals whose d ln m/d ln V was 1 or more, another meta-GGA found no magnetic order in half, and typically differed by a factor of two in the rest."}, "notes": ["The remaining notes are on the crystal's structure and ground state.", "r²SCAN can give a metal moments that are too large, or that the real one lacks, and can choose the wrong order."], "caution": "The crystal's structure or ground state is in some doubt; see the notes after the results.", "structure": {"cell": {"a": 4.254, "b": 24.121, "c": 4.302}, "sites": [["Ba", "4c", 0, 0.1771, 0.25], ["Ca", "4c", 0, 0.44, 0.25], ["Cu", "4c", 0, 0.026, 0.25]], "relaxed_in": "r²SCAN", "starting_structure": "a calculated one from the Alexandria database"}, "values": {"log_moment_slope_with_log_volume": 1.05, "hydrostatic_bulk_modulus_GPa": 16.6}, "ground_state": {"method": "r²SCAN", "program": "dft", "energy_above_hull_meV_per_atom": 33, "magnetic_order": "ferromagnetic", "kind_of_order_is_decided_in_this_method": false}, "notes_on_the_results": {"notes": ["With 2% less and more volume (steps of 0.02 in ln V), and the shape and atoms relaxed, in the same magnetic order, the pressure changes by +0.34 and −0.32 GPa, which is a bulk modulus of 16.6 GPa. Each 1% of volume changes a by 0.23%, b by 0.58% and c by 0.19%.", "The integral of the spin density's size, which is 0.27 μB per atom, changes by −2.13% when squeezed and by +2.06% when stretched, so d ln m/d ln V is 1.05. The net moment changes by −0.001 and −0.002 μB per formula unit.", "The remaining notes are on the crystal's structure and ground state.", "The magnetic order is undecided, since a rougher run with opposed spins, which are slight within the atomic spheres, ended near or below parallel spins and wasn't followed up.", "A distortion to a lower symmetry shifts atoms by up to 0.02 Å, which is averaged out in the structure that is given."]}, "run_times": {"this_property": ["r²SCAN relaxation in a fixed cell, 9 runs (12 atoms, 225 k-points, spin-polarised): from 1.7 min (3 steps) to 5.8 min (4 steps) on 16 vCPUs, summing to 26 min."]}}